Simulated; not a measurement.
{"formula": "Ag2SiSe3", "space_group": "Cc", "property": "band gap", "method": {"name": "HSE06, without phonons or spin–orbit coupling, but for the values that name the coupling", "program": "dft", "known_error": "In our tests on 80 compounds of Cu or Ag, HSE06 missed the measured gap by 0.35 eV on average, and was usually too narrow."}, "notes": ["HSE06's band edges were sought on its k-mesh, at points where the ground state's bands lie at or near their edges, and where its own levels pointed to a narrower gap. So a place that symmetry doesn't fix is usually taken from those bands, and is only rough.", "Coordinates of k are in the reciprocal axes of the conventional cell."], "caution": "The crystal's structure or ground state is in some doubt; see the notes after the results.", "structure": {"cell": {"a": 6.525, "b": 12.855, "c": 6.593, "beta": 91.05}, "sites": [["Ag", "4a", 0.1171, 0.1327, 0.1661], ["Ag", "4a", 0, 0.2659, 0.5], ["Si", "4a", 0.5052, 0.0734, 0.5328], ["Se", "4a", 0.1658, 0.439, 0.3517], ["Se", "4a", 0.1146, 0.2755, 0.8966], ["Se", "4a", 0.1638, 0.0666, 0.5377]], "relaxed_in": "r²SCAN+rVV10", "starting_structure": "a calculated one from the Open Quantum Materials Database"}, "values": {"band_gap_eV": 1.99, "gap_type": "indirect", "valence_top_at": "near k = (0.43, 0, −0.02)", "conduction_bottom_at": "Γ", "least_direct_gap_eV": 2.19, "least_direct_gap_at": "Γ", "band_gap_with_spin_orbit_eV": 1.98}, "ground_state": {"method": "r²SCAN+rVV10", "program": "dft", "energy_above_hull_meV_per_atom": 10, "band_gap_eV": 1.47, "magnetic_order": "none"}, "notes_on_the_results": {"notes": ["The gap with spin–orbit coupling is HSE06's, less the 0.01 eV that the coupling takes from the gap in r²SCAN on this structure.", "The remaining notes are on the crystal's structure and ground state.", "The crystal's relaxation moved far from the starting structure."]}, "run_times": {"this_property": ["HSE06 single point with band energies (12 atoms, 4×4×4 k-mesh, bands at 3 k-points): 76 s on 16 vCPUs (AMD EPYC).", "r²SCAN single point, 2 runs (12 atoms): 12 s (36 k-points) and 37 s (144 k-points) on 4 vCPUs (AMD EPYC).", "r²SCAN single point with band energies (12 atoms, 36 k-points, bands at 92 k-points): 15 s on 16 vCPUs (AMD EPYC).", "r²SCAN single point with band energies (12 atoms, 36 k-points, bands at 30 k-points): 27 s on 4 vCPUs (AMD EPYC).", "r²SCAN+SOC single point with band energies (12 atoms, 36 k-points, with a search for the band edges over many further k-points): 65 s on 16 vCPUs (AMD EPYC).", "Together these used 47 vCPU-minutes.", "Of these, the runs added for a study of the band edges with spin–orbit coupling (methods run: r²SCAN, r²SCAN+SOC) used 26 vCPU-minutes.", "A calculation may also rest on runs that weren't added for it."]}}